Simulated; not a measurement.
{"formula": "FeCo5Al6", "space_group": "Cmmm", "property": "magnetic moments under pressure", "method": {"name": "r²SCAN, from cells of slightly less and more volume with the shape and atoms relaxed, at 0 K", "program": "dft", "known_error": "In our tests of r²SCAN on three strongly magnetic metals, the net moment's fall with pressure was within 12% of the measured one in two of them, but three times too small in YFe₂, and in 29 crystals whose d ln m/d ln V was 1 or more, another meta-GGA found no magnetic order in half, and typically differed by a factor of two in the rest."}, "notes": ["The remaining notes are on the crystal's structure and ground state.", "r²SCAN puts the magnetic metals Cr, Fe and Co too low in energy beside many of their compounds, so one that has been made can seem unstable, most of all where that element is among its competing phases."], "caution": "The crystal's structure or ground state is in some doubt; see the notes after the results.", "values": {"log_moment_slope_with_log_volume": null, "hydrostatic_bulk_modulus_GPa": 197}, "structure": {"cell": {"a": 3.995, "b": 11.985, "c": 5.653}, "sites": [["Fe", "2a", 0, 0, 0], ["Co", "2d", 0, 0, 0.5], ["Co", "4i", 0, 0.3319, 0], ["Co", "4j", 0, 0.3323, 0.5], ["Al", "4l", 0, 0.5, 0.2474], ["Al", "8n", 0, 0.1656, 0.2482]], "relaxed_in": "r²SCAN", "starting_structure": "a calculated one from the Alexandria database"}, "ground_state": {"method": "r²SCAN", "program": "dft", "energy_above_hull_meV_per_atom": 9, "magnetic_order": "ferrimagnetic", "kind_of_order_is_decided_in_this_method": false}, "notes_on_the_results": {"notes": ["With 2% less and more volume (steps of 0.02 in ln V), and the shape and atoms relaxed, in the same magnetic order, the pressure changes by +4.12 and −3.76 GPa, which is a bulk modulus of 197 GPa. Each 1% of volume changes a by 0.33%, b by 0.33% and c by 0.34%.", "The moments are too weak for a slope, at 0.048 μB per atom. From the squeezed cell to the stretched one, the integral of the spin density's size is 0.037, 0.048 and 0.070 μB per atom.", "The remaining notes are on the crystal's structure and ground state.", "The magnetic order is undecided, since the lowest states are too close to rank with confidence. DFT often gives a metal weak moments that the real one lacks, so this one's may not be real."]}, "run_times": {"this_property": ["r²SCAN relaxation in a fixed cell, 6 runs (12 atoms, 648 k-points, spin-polarised): from 18 s (2 steps) to 77 s (3 steps) on 16 vCPUs, summing to 3.7 min."]}}